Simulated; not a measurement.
{"material": "amorphous Hf₇₃Si₂₇ oxynitride with 48% N", "nominal_atomic_percent": {"Hf": 27.94, "N": 29.63, "O": 32.1, "Si": 10.33}, "how_its_cells_were_made": "The learned potential PET-MAD-S 1.6 cooled 6 melts of about 102 atoms (starting temperature 4300 to 4500 K) at 95 to 99 K/ps, with its pressure corrected to DFT's, to 45% of their starting temperature, and then to 300 K in a few ps. VASP, in r²SCAN+rVV10 without spin, then relaxed each glass's atoms and volume at 0 K. Springs kept the hot anions from pairing. So fast a quench leaves more disorder than a real glass has, and the composition may really crystallise or unmix.", "cell": "Number 4 of 6. One cell's values scatter about the glass's.", "atoms_in_the_cell": {"Hf": 28, "N": 30, "O": 33, "Si": 11}, "structure": {"method": "A learned potential's quench, last relaxed in r²SCAN+rVV10 by our DFT code.", "cubic_cell_side_angstrom": 10.76, "positions_angstrom": {"Hf": [[1.29, 7.87, 1.39], [9.23, 4.71, 6.24], [6.11, 1.95, 8.85], [4.38, 10.68, 6.98], [6.21, 5.7, 5.2], [4.19, 2.78, 5.76], [8.68, 7.95, 3.13], [10.5, 6.81, 9.05], [1.14, 2.25, 5.34], [10.46, 1.75, 2.2], [7.08, 8.67, 5.99], [1.76, 4.92, 6.75], [8.95, 9.82, 8.55], [5.17, 3.09, 1.03], [6.94, 8.11, 10.71], [5.1, 7.98, 2.79], [9.89, 2.11, 8.14], [3.48, 7.75, 6.3], [1.27, 10.08, 7.47], [0.04, 7.62, 5.78], [1.58, 4.55, 0.64], [9.26, 10.73, 4.89], [4.53, 0.02, 0.27], [3.33, 8.11, 9.64], [10.17, 4.96, 3.01], [2.89, 5.31, 3.56], [4.59, 5.22, 8.55], [2.42, 2.11, 8.65]], "N": [[2.6, 3.68, 4.82], [6.25, 1.2, 0.19], [3.09, 9.15, 7.91], [5.92, 6.37, 1.15], [2.63, 1.06, 6.63], [9.03, 2.09, 0.52], [10.71, 5.94, 7.17], [7.68, 6.2, 6.72], [7.37, 10.6, 5.61], [3.61, 4.52, 1.56], [5.22, 3.59, 9.71], [10.66, 8.59, 8.03], [0.83, 3.03, 7.25], [7.4, 8.7, 8.03], [0.22, 0.07, 1.07], [3.42, 7.3, 1.71], [8.47, 9.99, 10.72], [4.86, 0.94, 4.68], [2.09, 9.27, 10.71], [9.2, 8.73, 5.13], [5.09, 8.96, 10.35], [1.54, 9.08, 5.68], [6.52, 3.9, 2.36], [5.1, 8.94, 6.19], [10.67, 1.25, 4.15], [5.77, 1.7, 6.85], [8.08, 1.07, 8.88], [8.59, 7.02, 9.57], [9.95, 8.11, 1.41], [0.8, 0.73, 9.08]], "O": [[1.14, 8.75, 3.15], [5.6, 3.83, 5.0], [3.58, 8.52, 4.2], [9.57, 3.82, 9.2], [8.72, 2.93, 6.75], [8.37, 5.96, 2.31], [7.96, 4.62, 4.57], [7.41, 1.95, 4.27], [2.7, 1.1, 10.72], [4.21, 1.65, 2.06], [7.0, 8.52, 1.92], [1.21, 5.84, 2.44], [10.72, 4.15, 4.89], [1.17, 6.48, 10.51], [1.03, 3.18, 2.1], [6.8, 7.49, 4.22], [10.02, 0.27, 6.89], [9.0, 10.18, 2.76], [2.02, 6.35, 5.24], [3.8, 6.09, 10.16], [4.7, 10.02, 2.31], [1.93, 3.71, 9.72], [4.81, 6.03, 6.6], [3.5, 3.72, 7.49], [9.98, 6.56, 4.2], [7.71, 4.55, 0.14], [6.09, 6.55, 8.98], [2.59, 0.15, 3.65], [9.08, 3.23, 2.88], [4.64, 6.18, 3.9], [10.22, 4.62, 0.81], [2.75, 6.38, 7.92], [4.42, 0.76, 8.91]], "Si": [[7.15, 5.25, 1.49], [9.11, 3.72, 10.75], [1.37, 0.08, 10.6], [2.19, 9.38, 4.14], [7.51, 6.96, 8.24], [6.43, 1.17, 5.34], [4.24, 6.02, 0.98], [7.59, 3.37, 3.55], [7.98, 0.92, 10.61], [9.65, 9.76, 1.25], [4.13, 0.52, 3.23]]}}, "density": {"method": "The volume that VASP's r²SCAN+rVV10 gave after the learned potential's quench.", "known_error": "It was 4% from the measured density (root mean square) in 45 oxide glasses and dense films.", "g_per_cm3": 8.34}, "thermal_conductivity": {"method": "Calculated by the harmonic theory of Allen and Feldman, in r²SCAN+rVV10 without spin, by our plane-wave PAW DFT code. That relaxed the cell's atoms again at its volume, to 0.003 eV/Å, and found its force constants by perturbation theory, at 500 eV and Γ. They were interpolated to 4×4×4 wavevectors, with the long-ranged forces of the Born charges. A mode's diffusivity sums its couplings to the others by the heat flux, and we gave that sum's delta function a Gaussian's standard deviation of 1.3 meV, which is four spacings of the lower half of the modes. The modes have Bose–Einstein statistics, and the structure is frozen at every temperature. Anharmonicity, the long free paths of sound waves, any electrons' heat and a film's interfaces are left out.", "known_error": "It usually reads low, and it failed its check on films. For about 55 bulk oxide glasses at room temperature, it gave a median 0.8 of the measured value, and 0.65 to 1.1 for eight in ten. About a quarter of those were measured as diffusivities, which we multiplied by our own heat capacities. For 19 oxide and nitride films the median was 0.8 too, but that range was 0.5 to 1.6, and it predicted the changes between one laboratory's films no better than assuming none. In–Zn and In–Ga–Zn oxides read 0.45 to 0.75, and no oxide of Hf or Zr could be checked. Other temperatures are nearly unchecked, and the cold values can be much lower still, as Si₃N₄'s was at 100 K.", "at_300_k_w_per_m_k": 0.765, "along_x_y_and_z_at_300_k_w_per_m_k": [0.787, 0.792, 0.717], "by_temperature_w_per_m_k": {"100 K": 0.374, "150 K": 0.512, "200 K": 0.621, "250 K": 0.704, "300 K": 0.765, "400 K": 0.847, "500 K": 0.894, "600 K": 0.923}}, "dielectric_response": {"method": "Perturbation theory in r²SCAN+rVV10 by our DFT code, on a shifted 2×2×2 mesh, with the ions' part from the harmonic modes at Γ. One soft mode can dominate that part in a cell.", "known_error": "These weren't themselves checked against measurements. In 356 oxide cells both constants were a median 2% above those of a method in VASP, whose static constant erred by about 25% against measured oxides. That one was 1.6 to 1.8 times too high for five of nine films with much La or Zr, and only 0.4 to 0.6 of the four highest measured constants, those of Nb₂O₅, SrTa₂O₆, LaLuO₃ and a bismuth borate.", "electronic_dielectric_constant": 5.24, "static_dielectric_constant": 20.6, "mean_born_charges_e": {"Hf": 4.86, "N": -3.05, "O": -2.5, "Si": 3.42}}, "run_times": ["r²SCAN+rVV10 relaxation, perturbation theory with a field and Allen–Feldman sums in our DFT code (102 atoms): 836 s on 16 vCPUs (AMD EPYC)."]}